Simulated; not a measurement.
{"material": "AlN with Ca on 4.17% of the cation sites and V on 2.08% of the cation sites, stress-free", "series": ["AlN with 2 X on cation sites and 1 V on cation sites, in a cell of 48 formula units, stress-free: the element X changes", "AlN with 2 Ca on cation sites and 1 X on cation sites, in a cell of 48 formula units, stress-free: the element X changes", "AlN with 2n Ca on cation sites and n V on cation sites, in a cell of 48 formula units, stress-free: the number n changes"], "method": "Plane-wave PAW DFT in our DFT code, with static nuclei, in a neutral periodic cell of 48 formula units, Al45Ca2VN48. Structures were searched with the learned potential PET-MAD, which also proposed the steps, and relaxed on r²SCAN+rVV10's forces at the k-point (¼, ¼, ¼). Values in r²SCAN, PBEsol and LDA are each relaxed again in that functional, on its own lattice, and HSE06's are single points on the r²SCAN+rVV10 structures. Energies, gaps and charges are taken on four k-points that include Γ, after a search for lower electronic states, which also tries spin in the main method, and in the others if the gap is narrow. A gap is between the last filled and the first empty level there, a defect's included. The smooth cutoff is centred at 570 eV, or 510 eV in HSE06. The cell's size and c/a are free, and it keeps its hexagonal or cubic shape. The cations are in one fixed quasi-random arrangement. Coordinations are Hoppe's effective ones, with their weighted bond lengths. The layered structure is the wurtzite's own cell, relaxed with each column's mean buckling held at zero, so it needn't be a minimum. Rock salt and zinc blende have a quasi-random arrangement of their own. Two cells' levels are lined up by the mean electrostatic potential at their N atoms. There is no vibrational, surface or interface energy.", "known_errors": ["The checks against measurements give mean differences, for r²SCAN+rVV10 unless another method is named. Our marks were set beforehand. A value's is in brackets, and changes between compositions or stresses have to be within 50% of their size, with 80% going the right way.", "The lattice constant a, against AlScN and GaScN films: 0.8% off on 13 values (mark 1%); the changes are 31% off; 9 of 9 go the right way. This met our marks.", "The ratio c/a, against AlScN, AlBN, GaScN and ZnMgO films: 0.9% off on 20 values (mark 1.5%); the changes are 33% off; 12 of 12 go the right way. This met our marks.", "The HSE06 gap, against AlScN, AlBN, AlYN and ZnMgO films: 12% off on 13 values (mark 10%); the changes are 39% off; 7 of 8 go the right way. This missed our marks.", "The dopant's share past which rock salt is lower than wurtzite, against where it first appears in films: 33% off on 4 values (mark 25%). This missed our marks. It's 49% against 35 to 40% in AlScN, 37% against 58% in ZnMgO, and 19% against 30% in AlCrN.", "Other dopants weren't checked, nor the effects of vacancies or strain.", "VASP's r²SCAN+rVV10 differs by 1% on 7 energies (of 339 meV per formula unit on average).", "In undoped crystals, on 33 energies (of 350 meV per formula unit on average), the differences from the RPA are 3% for r²SCAN+rVV10, 5% for r²SCAN, 9% for PBEsol, 6% for LDA and 4% for HSE06.", "A doped cell's stress-free phases are searched twice, the second time harder. So a lower form may remain.", "Another quasi-random arrangement of the dopants changed 36 energies between phases by 5% on average, and 27 meV per formula unit at most."], "energy_over_the_wurtzite_phase_meV_per_formula_unit": {"layered hexagonal (held flat)": {"r²SCAN+rVV10": 200.6, "r²SCAN": 210.9, "PBEsol": 164.0, "LDA": 159.0, "HSE06": 200.7, "methods_agree_on_the_sign": "yes"}, "rock salt": {"r²SCAN+rVV10": 301.2, "r²SCAN": 343.3, "PBEsol": 206.9, "LDA": 191.3, "HSE06": 298.9, "methods_agree_on_the_sign": "yes"}, "zinc blende": {"r²SCAN+rVV10": 65.8, "r²SCAN": 66.0, "PBEsol": 60.7, "LDA": 61.8, "HSE06": 69.4, "methods_agree_on_the_sign": "yes"}}, "lowest_of_these": {"r²SCAN+rVV10": "wurtzite", "r²SCAN": "wurtzite", "PBEsol": "wurtzite", "LDA": "wurtzite", "HSE06": "wurtzite"}, "changes": {"from": "AlN, stress-free", "the layered hexagonal (held flat) phase's energy over the wurtzite phase's, in meV per formula unit": {"r²SCAN+rVV10": -16.8, "r²SCAN": -16.5, "PBEsol": -20.7, "LDA": -22.2, "HSE06": -15.2, "methods_agree_on_the_sign": "yes"}, "the rock salt phase's energy over the wurtzite phase's, in meV per formula unit": {"r²SCAN+rVV10": 0.3, "r²SCAN": 1.1, "PBEsol": -1.8, "LDA": -2.7, "HSE06": 8.5, "methods_agree_on_the_sign": "no"}, "the zinc blende phase's energy over the wurtzite phase's, in meV per formula unit": {"r²SCAN+rVV10": 17.9, "r²SCAN": 17.7, "PBEsol": 16.2, "LDA": 16.7, "HSE06": 17.1, "methods_agree_on_the_sign": "yes"}, "the wurtzite phase's gap, in eV": {"r²SCAN+rVV10": -3.41, "r²SCAN": -3.42, "PBEsol": -2.84, "LDA": -3.17, "HSE06": -3.11, "methods_agree_on_the_sign": "yes"}, "the wurtzite phase's last filled and first empty levels, in eV": {"HSE06": [0.58, -2.53]}}, "phases": {"wurtzite": {"search": "PET-MAD relaxed 51 starts, of which 51 kept this phase, and r²SCAN+rVV10 refined 2.", "r²SCAN+rVV10": {"a_A": 3.134, "c_A": 5.0, "c_over_a": 1.595, "mean_u": 0.3826, "least_and_most_buckling_of_a_column_A": [0.39, 0.64], "volume_per_cation_site_A3": 21.27, "by_element": {"Al": {"coordination": 4.0, "bond_A": 1.892, "bader_charge_e": 2.5}, "Ca": {"coordination": 4.0, "bond_A": 2.219, "bader_charge_e": 1.42}, "V": {"coordination": 4.0, "bond_A": 1.825, "bader_charge_e": 2.02}, "N": {"coordination": 3.9, "bond_A": 1.893, "bader_charge_e": -2.44}}}, "r²SCAN": {"a_A": 3.138, "c_A": 5.007}, "PBEsol": {"a_A": 3.143, "c_A": 5.008}, "LDA": {"a_A": 3.118, "c_A": 4.967}, "gap_eV": {"r²SCAN+rVV10": 1.48, "r²SCAN": 1.48, "PBEsol": 1.27, "LDA": 1.25, "HSE06": 2.52}}, "layered hexagonal (held flat)": {"r²SCAN+rVV10": {"a_A": 3.319, "c_A": 4.175, "c_over_a": 1.258, "mean_u": 0.5, "least_and_most_buckling_of_a_column_A": [0.0, 0.0], "volume_per_cation_site_A3": 19.92, "by_element": {"Al": {"coordination": 4.6, "bond_A": 1.95, "bader_charge_e": 2.52}, "Ca": {"coordination": 5.0, "bond_A": 2.199, "bader_charge_e": 1.38}, "V": {"coordination": 4.4, "bond_A": 1.883, "bader_charge_e": 2.03}, "N": {"coordination": 4.6, "bond_A": 1.953, "bader_charge_e": -2.46}}}, "r²SCAN": {"a_A": 3.322, "c_A": 4.182}, "PBEsol": {"a_A": 3.33, "c_A": 4.179}, "LDA": {"a_A": 3.305, "c_A": 4.138}, "gap_eV": {"r²SCAN+rVV10": 0.78, "r²SCAN": 0.79, "PBEsol": 0.62, "LDA": 0.61, "HSE06": 1.67}, "last_filled_and_first_empty_levels'_shifts_from_the_wurtzite_phase_eV": {"HSE06": [0.7, -0.14]}}, "rock salt": {"search": "PET-MAD relaxed 51 starts, of which 51 kept this phase, and r²SCAN+rVV10 refined 2.", "r²SCAN+rVV10": {"a_A": 4.078, "volume_per_cation_site_A3": 16.96, "by_element": {"Al": {"coordination": 5.9, "bond_A": 2.027, "bader_charge_e": 2.54}, "V": {"coordination": 5.5, "bond_A": 1.973, "bader_charge_e": 2.07}, "Ca": {"coordination": 6.0, "bond_A": 2.212, "bader_charge_e": 1.36}, "N": {"coordination": 5.8, "bond_A": 2.03, "bader_charge_e": -2.48}}}, "r²SCAN": {"a_A": 4.083}, "PBEsol": {"a_A": 4.087}, "LDA": {"a_A": 4.052}, "gap_eV": {"r²SCAN+rVV10": 0.79, "r²SCAN": 0.82, "PBEsol": 0.62, "LDA": 0.58, "HSE06": 1.59}, "last_filled_and_first_empty_levels'_shifts_from_the_wurtzite_phase_eV": {"HSE06": [0.46, -0.47]}}, "zinc blende": {"search": "PET-MAD relaxed 51 starts, of which 51 kept this phase, and r²SCAN+rVV10 refined 2.", "r²SCAN+rVV10": {"a_A": 4.403, "volume_per_cation_site_A3": 21.34, "by_element": {"Al": {"coordination": 4.0, "bond_A": 1.894, "bader_charge_e": 2.49}, "V": {"coordination": 4.0, "bond_A": 1.823, "bader_charge_e": 2.0}, "Ca": {"coordination": 4.0, "bond_A": 2.206, "bader_charge_e": 1.4}, "N": {"coordination": 3.9, "bond_A": 1.895, "bader_charge_e": -2.43}}}, "r²SCAN": {"a_A": 4.408}, "PBEsol": {"a_A": 4.413}, "LDA": {"a_A": 4.378}, "gap_eV": {"r²SCAN+rVV10": 0.86, "r²SCAN": 0.86, "PBEsol": 0.7, "LDA": 0.67, "HSE06": 1.88}, "last_filled_and_first_empty_levels'_shifts_from_the_wurtzite_phase_eV": {"HSE06": [0.57, -0.08]}}}, "r²SCAN+rVV10_structure_of_the_wurtzite_phase": {"cell_A": [[9.402, 0.0, 0.0], [0.0, 10.857, 0.0], [0.0, 0.0, 10.001]], "fractional_positions": {"Al": "0.9987 0.0016 0.0010; 0.1655 0.2514 0.9987; 0.0004 0.1671 0.2502; 0.1642 0.4151 0.2510; 0.9992 0.9994 0.4999; 0.1664 0.2561 0.4989; 0.0003 0.1680 0.7488; 0.1646 0.4185 0.7490; 0.0003 0.4994 0.9983; 0.1654 0.7488 0.0003; 0.0038 0.6630 0.2529; 0.1627 0.9151 0.2486; 0.9976 0.4988 0.5032; 0.1618 0.7495 0.5011; 0.0001 0.6654 0.7489; 0.1624 0.9161 0.7583; 0.3328 0.9993 0.9958; 0.5020 0.2503 0.0059; 0.3313 0.1704 0.2458; 0.4950 0.4145 0.2515; 0.4992 0.2492 0.4954; 0.3329 0.1616 0.7562; 0.3326 0.5001 0.0054; 0.5007 0.7473 0.9947; 0.3284 0.6652 0.2527; 0.5044 0.9195 0.2489; 0.3274 0.5030 0.4982; 0.4985 0.7503 0.5003; 0.3278 0.6692 0.7481; 0.5010 0.9150 0.7567; 0.6683 0.0005 0.9997; 0.8326 0.2493 0.9978; 0.6683 0.1662 0.2508; 0.8401 0.4131 0.2511; 0.6696 0.9977 0.5010; 0.8333 0.2476 0.5004; 0.6652 0.1605 0.7472; 0.8359 0.4178 0.7487; 0.6685 0.5007 0.9994; 0.8343 0.7508 0.9942; 0.8336 0.9225 0.2533; 0.6733 0.4969 0.4981; 0.8395 0.7543 0.5012; 0.6718 0.6695 0.7473; 0.8361 0.9180 0.7502", "Ca": "0.3340 0.0046 0.5015; 0.4997 0.4143 0.7444", "V": "0.6686 0.6674 0.2489", "N": "0.9974 0.0014 0.1897; 0.1627 0.2514 0.1870; 0.0007 0.1669 0.4412; 0.1605 0.4211 0.4389; 0.0004 0.0019 0.6918; 0.1679 0.2503 0.6919; 0.9994 0.1672 0.9396; 0.1673 0.4181 0.9411; 0.9992 0.5003 0.1888; 0.1654 0.7472 0.1895; 0.9961 0.6627 0.4415; 0.1430 0.9044 0.4317; 0.9994 0.4992 0.6927; 0.1621 0.7536 0.6924; 0.9987 0.6661 0.9411; 0.1617 0.9147 0.9490; 0.3337 0.9983 0.1933; 0.5040 0.2491 0.1942; 0.3300 0.1950 0.4262; 0.5027 0.4219 0.4446; 0.3307 0.9937 0.7263; 0.4975 0.2202 0.6784; 0.3343 0.1698 0.9478; 0.5018 0.4187 0.9705; 0.3301 0.5007 0.1967; 0.5051 0.7436 0.1909; 0.3326 0.6704 0.4397; 0.5249 0.9035 0.4309; 0.3084 0.5136 0.6812; 0.5011 0.7485 0.6910; 0.3331 0.6667 0.9418; 0.5039 0.9133 0.9485; 0.6695 0.0008 0.1885; 0.8331 0.2503 0.1890; 0.6688 0.1644 0.4393; 0.8353 0.4131 0.4380; 0.6688 0.9940 0.6925; 0.8314 0.2500 0.6912; 0.6661 0.1662 0.9397; 0.8325 0.4168 0.9417; 0.6707 0.5068 0.1975; 0.8300 0.7486 0.1926; 0.6705 0.6659 0.4293; 0.8343 0.9173 0.4410; 0.6924 0.5144 0.6793; 0.8366 0.7538 0.6901; 0.6686 0.6663 0.9407; 0.8341 0.9163 0.9416"}}, "run_times": ["one phase's search with PET-MAD, and its r²SCAN+rVV10 relaxations in our DFT code, 6 runs (96 atoms): 98 to 776 s each on 8 vCPUs (AMD EPYC, Intel Xeon).", "one route's r²SCAN+rVV10 relaxations and elastic bands in our DFT code, with starts and steps from PET-MAD (96 atoms): 1,199 s on 8 vCPUs (Intel Xeon).", "r²SCAN+rVV10 single points in our DFT code, with a search for lower electronic states and Bader charges (96 atoms): 594 s on 8 vCPUs (AMD EPYC 9755).", "the phases, bands and saddle relaxed again in r²SCAN, in our DFT code, with steps from PET-MAD (96 atoms): 571 s on 8 vCPUs (Intel Xeon).", "r²SCAN single points in our DFT code, with a search for lower electronic states (96 atoms): 306 s on 8 vCPUs (Intel Xeon).", "the phases, bands and saddle relaxed again in PBEsol, in our DFT code, with steps from PET-MAD (96 atoms): 470 s on 8 vCPUs (Intel Xeon).", "PBEsol single points in our DFT code, with a search for lower electronic states (96 atoms): 308 s on 8 vCPUs (Intel Xeon).", "the phases, bands and saddle relaxed again in LDA, in our DFT code, with steps from PET-MAD (96 atoms): 444 s on 8 vCPUs (Intel Xeon).", "LDA single points in our DFT code, with a search for lower electronic states (96 atoms): 206 s on 8 vCPUs (AMD EPYC 9755).", "HSE06 single points in our DFT code, with a search for lower electronic states (96 atoms): 82 s on one H100."]}